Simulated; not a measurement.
{"material": "amorphous Hf₀.₉Si₀.₁O₂ on monolayer MoSe₂", "family": "amorphous insulators on monolayer channels", "design": {"channel": "MoSe2", "host": "Hf", "guest": "Si", "share": 0.1, "nitrogen": 0}, "what": "one periodic stack of amorphous Hf₀.₉Si₀.₁O₂ and monolayer MoSe₂, with two interfaces", "formula": "Hf36Mo12H8O84Se24Si4", "method": "A stack is periodic, with one perfect trigonal prismatic sheet of 12 formula units between the two faces of a film of the insulator. The film was melted and quenched alone by the learned potential PET-MAD, with every mass set to 25 u, and four hydrogens on each face, which extra anions balance (two H₂O in an oxide). Restraints kept it within 21 Å, the anions apart, and each hydrogen on an anion near its face. That potential, with D3's dispersion, laid the sheet on the film and set the stack's height. Then r²SCAN+rVV10 relaxed its atoms for up to about eight steps at Γ, and r²SCAN at one other k-point lined up the sheet and the film's middle by the potentials at their atoms. The insulator's edges are medians over 6 cells of the glass alone, which PET-MAD quenched and r²SCAN relaxed. They are from PBE0 with 1/ε∞ of exact exchange, in one snapshot of PET-MAD's zero-point and 300 K vibrations. The sheet is cut from the 2H crystal, as r²SCAN+rVV10 relaxes that. Its edges are the free sheet's in HSE06, each moved as spin–orbit coupling moves r²SCAN's. The code is our DFT code, but for the crystal, the spin–orbit shifts and the glass's ε∞, which are VASP's.", "check_against_measurements": {"summary": "This method failed its check, against 20 barriers for holes by photoemission on MoS₂ and WS₂ of one or more layers. A change of insulator was 1.31 eV off (root mean square), where 0.5 was allowed and predicting no change gives 1.28. The values were 1.0 eV off, and the worst, one each of TiO₂ and ZnO, 2.5 eV. Three changes of channel on silica were 0.95 eV off, against 0.57. Six conduction edges by internal photoemission were from 0.4 eV too low to 1.4 eV too high. These figures are from before hydrogen was tethered to the anions in the melt. The channel's gap, which the barrier for electrons subtracts, is unchecked, as are the density, the permittivity and the bonds.", "properties": {}}, "caveats": ["The barriers rest on the dipoles of the film's faces, which the potential and the assumed amount of hydrogen set, and the standard errors leave that out. The potential feels no long-range field, and nothing keeps a film unpolarised. So a stack's barriers are for the film's middle, between faces whose own can differ by 2 eV. An insulator that is grown on a sheet may meet it quite differently, and its screening of the sheet's gap isn't included.", "A stack has a gap if r²SCAN gives it over 0.3 eV at its one k-point. The others are averaged in, and the mean is unsound if they are the majority.", "By our own rule, a cell is partly crystallised if its cations' strongest Bragg peak is over half a perfect crystal's. Glassy ones have 0.15 to 0.4 of it, and some lie between.", "The hybrid's gaps of these glasses can miss those of real films by about 2 eV either way. Silica's is 9.9 eV against a measured 8.9 (Afanas'ev and Stesmans, 2000).", "The quick quench leaves defects in some films, such as molecules of water, or silicon with under four anions."], "this_stack": {"electron_barrier_ev": 1.737, "hole_barrier_ev": 2.946, "r2scan_gap_at_one_k_point_ev": 2.003}, "mean_of_all_stacks": {"electron_barrier_ev": 2.058, "hole_barrier_ev": 2.623, "percent_with_a_gap": 100.0}, "partly_crystallised": false, "strongest_bragg_peak_of_the_cations": 0.258, "closest_pair_across_without_hydrogen": {"atoms": "Se–O", "angstrom": 3.15}, "hydrogens_on_no_anion": 0, "oxygens_with_two_or_more_hydrogens": 0, "silicons_with_under_four_anions": 0, "quench_ps": 13.8, "structure_from_learned_potential": {"lattice_angstrom": [[11.46, 0.0, 0.0], [-5.73, 9.924, 0.0], [0.0, 0.0, 25.19]], "sites_fractional": [["Mo", 0.177, 0.6861, 0.0759], ["Se", 0.8442, 0.3532, 0.01], ["Se", 0.8434, 0.3534, 0.1411], ["Mo", 0.343, 0.0185, 0.0748], ["Se", 0.0114, 0.6866, 0.0097], ["Se", 0.0099, 0.6859, 0.1414], ["Mo", 0.1771, 0.1861, 0.0753], ["Se", 0.8451, 0.8534, 0.0102], ["Se", 0.8448, 0.8541, 0.1414], ["Mo", 0.3436, 0.5191, 0.0762], ["Se", 0.0105, 0.1868, 0.0095], ["Se", 0.011, 0.1864, 0.1412], ["Mo", 0.5109, 0.8538, 0.0761], ["Se", 0.1779, 0.5204, 0.0104], ["Se", 0.1768, 0.5195, 0.1416], ["Mo", 0.5102, 0.3522, 0.0752], ["Se", 0.1766, 0.0193, 0.0095], ["Se", 0.1776, 0.0198, 0.1409], ["Mo", 0.6785, 0.6876, 0.0758], ["Se", 0.3437, 0.3533, 0.0097], ["Se", 0.3443, 0.3518, 0.1413], ["Mo", 0.8444, 0.0205, 0.0755], ["Se", 0.5113, 0.6869, 0.0114], ["Se", 0.511, 0.6867, 0.1418], ["Mo", 0.6771, 0.1863, 0.0754], ["Se", 0.3441, 0.8517, 0.0098], ["Se", 0.3434, 0.8533, 0.1414], ["Mo", 0.8445, 0.5202, 0.0752], ["Se", 0.5106, 0.1859, 0.0092], ["Se", 0.5085, 0.1841, 0.1399], ["Mo", 0.0113, 0.853, 0.0756], ["Se", 0.6772, 0.5203, 0.0098], ["Se", 0.6774, 0.5204, 0.1402], ["Mo", 0.0107, 0.353, 0.0756], ["Se", 0.677, 0.0201, 0.0102], ["Se", 0.6778, 0.0206, 0.1415], ["O", 0.3482, 0.1012, 0.3065], ["O", 0.3334, 0.9817, 0.7952], ["O", 0.4334, 0.242, 0.7275], ["Hf", 0.7414, 0.0132, 0.7855], ["O", 0.6831, 0.6556, 0.8723], ["Hf", 0.0935, 0.8487, 0.6542], ["O", 0.2972, 0.9664, 0.4528], ["O", 0.2674, 0.5286, 0.3817], ["O", 0.5217, 0.1292, 0.385], ["Hf", 0.0287, 0.2925, 0.8306], ["O", 0.9227, 0.0824, 0.4397], ["O", 0.7105, 0.8931, 0.9064], ["O", 0.1006, 0.9637, 0.371], ["O", 0.5617, 0.2863, 0.8258], ["O", 0.6626, 0.3226, 0.5737], ["O", 0.8964, 0.3422, 0.8761], ["Hf", 0.2728, 0.9701, 0.3664], ["O", 0.1851, 0.7783, 0.3517], ["Hf", 0.0014, 0.5194, 0.4959], ["Hf", 0.9217, 0.9176, 0.5745], ["Hf", 0.5332, 0.2483, 0.308], ["Hf", 0.1534, 0.6155, 0.3848], ["Hf", 0.9081, 0.3404, 0.7008], ["O", 0.0426, 0.3585, 0.4917], ["Hf", 0.5439, 0.6885, 0.5676], ["O", 0.6773, 0.1261, 0.8287], ["O", 0.1849, 0.2468, 0.4013], ["Hf", 0.3214, 0.5369, 0.8501], ["O", 0.6764, 0.8751, 0.7091], ["O", 0.4005, 0.5627, 0.7175], ["Hf", 0.4326, 0.628, 0.4438], ["Hf", 0.4992, 0.3721, 0.5745], ["O", 0.6824, 0.2535, 0.7262], ["O", 0.2624, 0.3216, 0.679], ["O", 0.5198, 0.5874, 0.3817], ["Hf", 0.3781, 0.8546, 0.4833], ["O", 0.6287, 0.8059, 0.8093], ["O", 0.4739, 0.2269, 0.504], ["O", 0.4948, 0.3526, 0.3681], ["O", 0.4147, 0.0317, 0.6807], ["O", 0.4294, 0.4492, 0.832], ["Hf", 0.2797, 0.0656, 0.5203], ["O", 0.3351, 0.4395, 0.4692], ["O", 0.5493, 0.9629, 0.7628], ["Hf", 0.9237, 0.5105, 0.8299], ["O", 0.1729, 0.6692, 0.4717], ["O", 0.8203, 0.7393, 0.4072], ["O", 0.959, 0.0386, 0.6413], ["O", 0.6709, 0.0033, 0.3819], ["O", 0.0941, 0.7811, 0.7245], ["O", 0.1417, 0.0661, 0.4729], ["Hf", 0.2314, 0.7929, 0.7749], ["O", 0.4156, 0.717, 0.5198], ["Hf", 0.3964, 0.8757, 0.6336], ["O", 0.9503, 0.5145, 0.4198], ["O", 0.1932, 0.0536, 0.6802], ["O", 0.7258, 0.2729, 0.4723], ["O", 0.8896, 0.601, 0.5205], ["Hf", 0.1592, 0.2608, 0.4783], ["O", 0.5758, 0.4972, 0.7538], ["O", 0.4693, 0.6775, 0.8931], ["O", 0.9469, 0.449, 0.5721], ["O", 0.8448, 0.1342, 0.7252], ["O", 0.5708, 0.0085, 0.4805], ["O", 0.7249, 0.8542, 0.5935], ["O", 0.0114, 0.4905, 0.331], ["Hf", 0.7635, 0.6574, 0.4853], ["O", 0.3968, 0.9802, 0.5547], ["Si", 0.5823, 0.0458, 0.3471], ["O", 0.7903, 0.5082, 0.8859], ["O", 0.908, 0.0965, 0.8328], ["O", 0.2026, 0.7914, 0.6172], ["Hf", 0.9762, 0.9471, 0.4264], ["O", 0.852, 0.2637, 0.3856], ["Hf", 0.7739, 0.1252, 0.4427], ["Hf", 0.7679, 0.0155, 0.6537], ["O", 0.3338, 0.6819, 0.8009], ["Hf", 0.675, 0.4191, 0.7136], ["O", 0.383, 0.2083, 0.622], ["Hf", 0.8082, 0.5166, 0.5963], ["Hf", 0.5844, 0.2898, 0.4366], ["O", 0.9587, 0.3857, 0.7811], ["O", 0.3413, 0.7826, 0.7082], ["Hf", 0.6155, 0.1314, 0.5468], ["Si", 0.8804, 0.4089, 0.3679], ["O", 0.623, 0.4536, 0.6428], ["Hf", 0.9632, 0.2769, 0.5668], ["O", 0.3923, 0.7718, 0.4162], ["Hf", 0.2749, 0.5003, 0.6508], ["O", 0.9078, 0.8527, 0.5001], ["O", 0.4399, 0.9118, 0.3309], ["O", 0.594, 0.3568, 0.2427], ["O", 0.7906, 0.1356, 0.5315], ["O", 0.7945, 0.5193, 0.7804], ["O", 0.6344, 0.1473, 0.2975], ["Hf", 0.6263, 0.4819, 0.8311], ["Hf", 0.4872, 0.7616, 0.7437], ["O", 0.6622, 0.5662, 0.5553], ["O", 0.201, 0.3623, 0.789], ["Hf", 0.6816, 0.569, 0.366], ["O", 0.1544, 0.4144, 0.8865], ["Hf", 0.3676, 0.3868, 0.7496], ["Si", 0.3575, 0.1327, 0.6795], ["O", 0.6094, 0.699, 0.4877], ["O", 0.6632, 0.4866, 0.4451], ["O", 0.2836, 0.2466, 0.5433], ["O", 0.8538, 0.4779, 0.6721], ["O", 0.1517, 0.3511, 0.5976], ["O", 0.4222, 0.7101, 0.6252], ["O", 0.7072, 0.6066, 0.2915], ["Si", 0.6234, 0.7556, 0.8718], ["Hf", 0.1677, 0.1816, 0.6156], ["O", 0.0929, 0.674, 0.8294], ["Hf", 0.5241, 0.127, 0.78], ["O", 0.1003, 0.4595, 0.6821], ["O", 0.8554, 0.2217, 0.6346], ["O", 0.6025, 0.0106, 0.6134], ["O", 0.1343, 0.9881, 0.5815], ["O", 0.9148, 0.75, 0.6155], ["O", 0.4266, 0.4984, 0.5943], ["O", 0.3092, 0.3625, 0.2883], ["O", 0.7361, 0.4058, 0.3571], ["Hf", 0.3305, 0.3945, 0.3637], ["O", 0.0206, 0.1304, 0.5491], ["H", 0.4233, 0.8392, 0.3561], ["H", 0.6589, 0.3489, 0.221], ["H", 0.6837, 0.5452, 0.2618], ["H", 0.2563, 0.2889, 0.2647], ["H", 0.7995, 0.9581, 0.8938], ["H", 0.7349, 0.199, 0.8526], ["H", 0.9014, 0.3501, 0.9143], ["H", 0.806, 0.5879, 0.9051]]}, "structure_after_r2scan": {"lattice_angstrom": [[11.46, 0.0, 0.0], [-5.73, 9.924, 0.0], [0.0, 0.0, 25.19]], "sites_fractional": [["Mo", 0.2628, 0.7282, 0.0743], ["Se", 0.9309, 0.3961, 0.0088], ["Se", 0.9291, 0.3938, 0.1404], ["Mo", 0.4287, 0.0607, 0.0733], ["Se", 0.0957, 0.728, 0.0086], ["Se", 0.0967, 0.7287, 0.1406], ["Mo", 0.2622, 0.2278, 0.0735], ["Se", 0.9287, 0.8946, 0.0087], ["Se", 0.93, 0.8959, 0.141], ["Mo", 0.4294, 0.5618, 0.0743], ["Se", 0.0948, 0.2279, 0.008], ["Se", 0.097, 0.2285, 0.1403], ["Mo", 0.5962, 0.8951, 0.0743], ["Se", 0.2629, 0.5618, 0.0084], ["Se", 0.2629, 0.5617, 0.1405], ["Mo", 0.595, 0.3936, 0.0737], ["Se", 0.2613, 0.0604, 0.0077], ["Se", 0.2633, 0.0619, 0.1398], ["Mo", 0.7628, 0.7288, 0.0756], ["Se", 0.4289, 0.3954, 0.0075], ["Se", 0.4284, 0.3943, 0.1394], ["Mo", 0.9293, 0.0617, 0.0746], ["Se", 0.5974, 0.7281, 0.0095], ["Se", 0.5951, 0.7285, 0.141], ["Mo", 0.7627, 0.228, 0.0738], ["Se", 0.4294, 0.8936, 0.0077], ["Se", 0.4292, 0.8954, 0.14], ["Mo", 0.93, 0.5618, 0.075], ["Se", 0.596, 0.2278, 0.0072], ["Se", 0.5954, 0.2259, 0.1391], ["Mo", 0.0956, 0.8949, 0.0745], ["Se", 0.7639, 0.5631, 0.0098], ["Se", 0.761, 0.5592, 0.1406], ["Mo", 0.0967, 0.3949, 0.0744], ["Se", 0.7632, 0.0619, 0.0083], ["Se", 0.7623, 0.0621, 0.1404], ["O", 0.3271, 0.0918, 0.3086], ["O", 0.3102, 0.9683, 0.7947], ["O", 0.4087, 0.2296, 0.7277], ["Hf", 0.7192, 0.9978, 0.7877], ["O", 0.6609, 0.6434, 0.8722], ["Hf", 0.0685, 0.835, 0.6549], ["O", 0.2764, 0.9556, 0.4525], ["O", 0.2433, 0.5123, 0.3844], ["O", 0.5062, 0.1227, 0.3857], ["Hf", 0.0055, 0.2839, 0.8312], ["O", 0.9048, 0.077, 0.4406], ["O", 0.6892, 0.8866, 0.9012], ["O", 0.0769, 0.9488, 0.3729], ["O", 0.5385, 0.273, 0.8247], ["O", 0.6385, 0.3088, 0.5739], ["O", 0.8685, 0.3286, 0.8752], ["Hf", 0.2504, 0.9577, 0.367], ["O", 0.1623, 0.7659, 0.3527], ["Hf", 0.9763, 0.5065, 0.4955], ["Hf", 0.8979, 0.9045, 0.5747], ["Hf", 0.5121, 0.2388, 0.3072], ["Hf", 0.1332, 0.6046, 0.3859], ["Hf", 0.8822, 0.3261, 0.7013], ["O", 0.0172, 0.345, 0.4916], ["Hf", 0.5205, 0.675, 0.5683], ["O", 0.6552, 0.113, 0.8287], ["O", 0.1681, 0.2319, 0.4031], ["Hf", 0.2984, 0.5266, 0.8514], ["O", 0.6523, 0.8593, 0.7087], ["O", 0.3751, 0.5488, 0.7174], ["Hf", 0.4072, 0.6126, 0.4453], ["Hf", 0.4753, 0.3586, 0.5752], ["O", 0.6572, 0.2392, 0.7258], ["O", 0.2376, 0.3082, 0.6793], ["O", 0.4969, 0.5725, 0.384], ["Hf", 0.3564, 0.8431, 0.4836], ["O", 0.6022, 0.7868, 0.8082], ["O", 0.4495, 0.2135, 0.5047], ["O", 0.474, 0.3402, 0.3692], ["O", 0.3939, 0.0207, 0.6815], ["O", 0.4063, 0.4388, 0.8321], ["Hf", 0.2547, 0.0516, 0.5213], ["O", 0.3097, 0.4257, 0.472], ["O", 0.5275, 0.9492, 0.7633], ["Hf", 0.8992, 0.499, 0.8299], ["O", 0.1491, 0.6563, 0.4725], ["O", 0.7964, 0.7274, 0.4077], ["O", 0.9354, 0.0233, 0.6425], ["O", 0.6515, 0.9945, 0.382], ["O", 0.0719, 0.7663, 0.7245], ["O", 0.1154, 0.0497, 0.4744], ["Hf", 0.2093, 0.7794, 0.7752], ["O", 0.3935, 0.7061, 0.5203], ["Hf", 0.3738, 0.8636, 0.6344], ["O", 0.9278, 0.504, 0.4193], ["O", 0.1694, 0.0392, 0.6813], ["O", 0.7022, 0.2626, 0.4727], ["O", 0.8658, 0.5885, 0.5205], ["Hf", 0.1334, 0.2451, 0.4792], ["O", 0.5511, 0.4847, 0.7538], ["O", 0.4477, 0.6659, 0.8946], ["O", 0.9228, 0.4369, 0.5722], ["O", 0.8167, 0.1185, 0.7258], ["O", 0.5483, 0.9972, 0.4803], ["O", 0.7013, 0.8405, 0.5935], ["O", 0.9948, 0.4799, 0.3312], ["Hf", 0.7395, 0.6445, 0.4855], ["O", 0.3725, 0.9659, 0.5548], ["Si", 0.5629, 0.0378, 0.3475], ["O", 0.7659, 0.4957, 0.8857], ["O", 0.8895, 0.0879, 0.8314], ["O", 0.1802, 0.7813, 0.6179], ["Hf", 0.9514, 0.9358, 0.4267], ["O", 0.827, 0.2548, 0.3853], ["Hf", 0.753, 0.1177, 0.4429], ["Hf", 0.7446, 0.0017, 0.6546], ["O", 0.3124, 0.671, 0.8012], ["Hf", 0.6494, 0.405, 0.714], ["O", 0.3582, 0.1939, 0.6223], ["Hf", 0.7851, 0.5043, 0.5967], ["Hf", 0.5589, 0.2783, 0.4377], ["O", 0.9349, 0.3747, 0.7808], ["O", 0.3192, 0.7705, 0.7082], ["Hf", 0.5915, 0.1186, 0.5472], ["Si", 0.8601, 0.4011, 0.3663], ["O", 0.5993, 0.4404, 0.6428], ["Hf", 0.9393, 0.2655, 0.5672], ["O", 0.3671, 0.7567, 0.4166], ["Hf", 0.2505, 0.4869, 0.6506], ["O", 0.8821, 0.8401, 0.5003], ["O", 0.4178, 0.904, 0.3333], ["O", 0.5526, 0.3519, 0.2447], ["O", 0.7671, 0.125, 0.5315], ["O", 0.7696, 0.5061, 0.7802], ["O", 0.6112, 0.1363, 0.2969], ["Hf", 0.6017, 0.4684, 0.8312], ["Hf", 0.4649, 0.7478, 0.7434], ["O", 0.6376, 0.5514, 0.5551], ["O", 0.1783, 0.3543, 0.79], ["Hf", 0.661, 0.5596, 0.3656], ["O", 0.1294, 0.4079, 0.887], ["Hf", 0.3432, 0.375, 0.7502], ["Si", 0.3335, 0.1193, 0.6801], ["O", 0.5846, 0.6841, 0.4888], ["O", 0.646, 0.4756, 0.4441], ["O", 0.2577, 0.2309, 0.5439], ["O", 0.8288, 0.4633, 0.6724], ["O", 0.1283, 0.3382, 0.5973], ["O", 0.398, 0.6966, 0.6252], ["O", 0.6894, 0.6205, 0.2939], ["Si", 0.5994, 0.742, 0.8713], ["Hf", 0.1424, 0.1681, 0.6167], ["O", 0.0695, 0.6606, 0.8294], ["Hf", 0.5017, 0.1123, 0.7799], ["O", 0.0745, 0.4437, 0.6817], ["O", 0.8327, 0.2077, 0.6349], ["O", 0.5792, 0.9976, 0.6137], ["O", 0.1096, 0.9741, 0.5824], ["O", 0.8903, 0.7346, 0.6155], ["O", 0.4026, 0.4847, 0.5947], ["O", 0.2861, 0.3541, 0.2899], ["O", 0.7194, 0.4023, 0.3529], ["Hf", 0.3095, 0.3815, 0.3648], ["O", 0.9947, 0.1164, 0.5504], ["H", 0.4027, 0.8301, 0.3576], ["H", 0.6272, 0.3796, 0.221], ["H", 0.6739, 0.5939, 0.2574], ["H", 0.2324, 0.2876, 0.2639], ["H", 0.7859, 0.9308, 0.8979], ["H", 0.7125, 0.1854, 0.8531], ["H", 0.876, 0.3418, 0.9134], ["H", 0.7757, 0.5711, 0.9067]]}, "definitions": "The barrier for holes is the channel's valence edge less the insulator's, and that for electrons is the insulator's conduction edge less the channel's. By our own rule, the glass's valence edge passes over one filled level for every 20 anions, which in oxides usually puts it 0.2 to 0.7 eV under the highest, and with nitrogen can put it further. Its conduction edge passes over up to as many empty levels that are spread over fewer than ten atoms.", "run_times": ["r²SCAN and HSE06 on the channel in our DFT code, 2 runs (3 to 12 atoms): 10 to 58 s each on 16 vCPUs (AMD EPYC).", "melt, quench and vibrations of the glass with PET-MAD, 6 runs (99 atoms): 1,576 to 2,757 s each on 4 vCPUs (AMD EPYC).", "r²SCAN relaxation of the glass in our DFT code, 6 runs (99 atoms): 158 to 299 s each on 16 vCPUs (AMD EPYC, Intel Xeon).", "levels of the glass in our DFT code, once with HSE06 and twice with dielectric-dependent PBE0, 6 runs (99 atoms): 419 to 753 s each on 16 vCPUs (AMD EPYC, Intel Xeon).", "melt and quench of the film with PET-MAD, 16 runs (132 atoms): 830 to 1,833 s each on 4 vCPUs (AMD EPYC, Intel Xeon).", "relaxation of the sheet on the film with PET-MAD and D3, 16 runs (168 atoms): 547 to 897 s each on 4 vCPUs (AMD EPYC).", "r²SCAN+rVV10 relaxation of the stack in our DFT code, 16 runs (168 atoms): 97 to 411 s each on 16 vCPUs (AMD EPYC, Intel Xeon)."]}